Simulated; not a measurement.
{"formula": "Gd4Co3Ga16", "space_group": "P4/mmm", "property": "plasma frequency and Fermi velocity", "method": {"name": "r²SCAN", "program": "The DFT code and BoltzTraP2 26.3.1", "known_error": "In our tests on 28 metals, its plasma frequencies missed the measured ones by 13% in the median and were mostly too high, most of all in the magnets Fe and FeSn, at 1.7 and 2.6 times the measured."}, "notes": ["BoltzTraP2 interpolated the bands from 648 irreducible k-points. The sums over the Fermi surface are at 300 K, without spin–orbit coupling. The plasma frequency is Drude's, unscreened. All electrons are taken to have one mean free path λ, which isn't calculated. Correlations that make electrons heavier are left out.", "These are the figures of the magnetic order that is given, and can change much with that order.", "The remaining notes are on the crystal's structure and ground state.", "r²SCAN can choose the wrong magnetic order in a metal."], "values": {"plasma_frequency_eV": 2.65, "rms_fermi_velocity_1e5_m_per_s": 5.35, "resistivity_times_mean_free_path_1e-16_ohm_m2": 40.2, "lowest_plasma_frequency_eV": 1.46, "highest_plasma_frequency_eV": 3.07, "resistivity_times_mean_free_path_along_best_axis_1e-16_ohm_m2": 30.8, "resistivity_times_mean_free_path_along_worst_axis_1e-16_ohm_m2": 103}, "structure": {"cell": {"a": 5.999, "c": 11.057}, "sites": [["Gd", "4i", 0, 0.5, 0.1956], ["Co", "1a", 0, 0, 0], ["Co", "2e", 0, 0.5, 0.5], ["Ga", "2g", 0, 0, 0.2194], ["Ga", "2h", 0.5, 0.5, 0.1929], ["Ga", "4j", 0.281, 0.281, 0], ["Ga", "8r", 0.249, 0.249, 0.3858]], "relaxed_in": "r²SCAN", "starting_structure": "a calculated one from the Materials Project"}, "ground_state": {"method": "r²SCAN", "program": "dft", "energy_above_hull_meV_per_atom": 0, "magnetic_order": "antiferromagnetic"}, "notes_on_the_results": {"notes": ["The plasma frequency is 3.07 eV in the ab plane and 1.46 along c, with a root mean square of 2.65. On their own k-mesh, these sums have 0.16 states per eV and atom at the Fermi level.", "The resistivity times λ is 30.8 × 10⁻¹⁶ Ω m² in the ab plane and 103 along c, with a harmonic mean of 40.2."]}, "run_times": {"this_property": ["r²SCAN single point with band energies, 8 runs (23 atoms, 216 k-points, spin-polarised): from 78 s (bands at 50 k-points) to 8.7 min (bands at 320 k-points) on 16 vCPUs (Intel Xeon), summing to 39 min.", "BoltzTraP2, band interpolation and Boltzmann transport, 4 runs (23 atoms): from 4 s (14 bands, 50 irreducible k-points) to 7 s (16 bands, 648 irreducible k-points) on 4 vCPUs (Intel Xeon), summing to 20 s.", "Together these used 10 vCPU-hours."]}}